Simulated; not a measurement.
{"formula": "SrNiO3", "space_group": "P6_3/mmc", "property": "infrared spectrum", "method": {"name": "r²SCAN+U (U = 2.4 eV on Ni), from the harmonic vibrations at Γ and the Born charges", "program": "dft", "known_error": "In our tests of r²SCAN on 200 measured infrared and Raman lines of 41 crystals, half of the frequencies were within 1.6% and nine in ten within 7%, soft ones worst, but no intensity was compared with a measurement."}, "notes": ["By symmetry, the optical modes are A1g + E1g + 3E2g, seen in Raman spectra alone; 2A2u + 3E1u, seen in infrared spectra alone; and A2g + 2B1g + B1u + 2B2u + 2E2u, seen in neither.", "The lines are at their harmonic, transverse frequencies, and a negative one is imaginary. Stability away from Γ wasn't calculated. Only some are described one by one, mostly the strongest. Intensities are areas, averaged over directions and for a mole of the formula as it's written. A relative one has the largest as 100, and is null where symmetry forbids the line. Brackets give the direction of the field that is absorbed. Only the main shares of the kinetic energy are given. A line with no motion named may still stretch bonds.", "The remaining notes are on the crystal's structure and ground state.", "In a compound of low-spin Fe, Co or Ni without moments, the gap in r²SCAN+U can be too wide as well as too narrow."], "caution": "The crystal's structure or ground state is in some doubt; see the notes after the results.", "structure": {"cell": {"a": 5.379, "c": 4.734}, "sites": [["Sr", "2c", "1/3", "2/3", 0.25], ["Ni", "2a", 0, 0, 0], ["O", "6h", 0.8459, 0.6918, 0.25]], "relaxed_in": "r²SCAN+U (U = 2.4 eV on Ni)", "starting_structure": "a calculated one from the Materials Cloud three-dimensional crystals database, as copied in the data set Massive Atomic Diversity"}, "values": {"infrared_active_lines": 5, "strongest_line_cm-1": null, "as_calculated_for_the_unstable_structure": {"strongest_line_cm-1": 494, "its_intensity_km_per_mol": 1468, "total_intensity_km_per_mol": 2675, "highest_polar_longitudinal_frequency_cm-1": 683, "lines": [{"frequency_cm-1": -46, "symmetry": "A2u (∥ c)", "relative_intensity": 12, "raman_active": false, "kinetic_energy": "Sr 55%, Ni 23%, O 22%"}, {"frequency_cm-1": 150, "symmetry": "E1u (⊥ c)", "relative_intensity": 26, "raman_active": false, "kinetic_energy": "Sr 55%, Ni 24%, O 21%"}, {"frequency_cm-1": 494, "symmetry": "A2u (∥ c)", "relative_intensity": 100, "raman_active": false, "kinetic_energy": "O 53%, Ni 47%", "motion": "stretches Ni–O"}, {"frequency_cm-1": 632, "symmetry": "E1u (⊥ c)", "relative_intensity": 44, "raman_active": false, "kinetic_energy": "O 62%, Ni 38%", "motion": "stretches Ni–O"}, {"frequency_cm-1": 679, "symmetry": "B2u", "relative_intensity": null, "raman_active": false, "kinetic_energy": "O 57%, Ni 43%", "motion": "stretches Ni–O"}], "all_absorbing_lines_cm-1": [-46, 150, 434, 494, 632], "their_relative_intensities": [12, 26, 1, 100, 44]}}, "ground_state": {"method": "r²SCAN+U", "program": "dft", "energy_above_hull_meV_per_atom": 17, "magnetic_order": "none"}, "notes_on_the_results": {"notes": ["No line or strength counts as a value, since the structure is unstable.", "The Born charges, as means over directions and each element's atoms, are 2.88 for Sr, 2.39 for Ni and −1.76 for O.", "An imaginary frequency means that in r²SCAN+U the crystal would distort along that vibration. Moving the atoms along the vibration at 46i cm⁻¹ would lower the space group to P6_3mc.", "The remaining notes are on the crystal's structure and ground state.", "The crystal lies 17 meV per atom above another structure of this formula, one from our own calculations in space group Pnma."]}, "run_times": {"this_property": ["r²SCAN+U DFPT Γ-point phonons, permittivity and Born charges with their ground state (10 atoms, 150 k-points, 6×6×6 k-mesh for the field's response in a reduced basis): 3.2 min on 16 vCPUs (AMD EPYC)."]}}